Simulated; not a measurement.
{"formula": "CsAgPaS3", "space_group": "Cmcm", "property": "magnetic ground state among collinear orders", "method": {"name": "r²SCAN+rVV10", "program": "dft", "known_error": "On compounds of Ce, Yb and the actinides in our tests, it told rightly whether a magnet has a net moment or is an antiferromagnet in 29 of 41, and gave moments to 30 of 43 that have no magnetic order. Its competing phases and elements may have used any of our builds. Put on one zero, their energies agreed within 0.13 meV per atom in nine of ten, but about one magnetic run in fifty ended in another state."}, "notes": ["The moments are spins alone, and a site's is that within a sphere whose radius is about 0.4 of its atom's shortest bond.", "The values with spin–orbit coupling rest on a further run, with no atom moved and the spins started along c. All the others leave it out.", "Few compounds of Pa have been made, so a missing competing phase is likelier than usual.", "A partly filled 5f shell has several states in r²SCAN, and a calculation can end in one that is up to 0.1 eV per atom above the lowest, with another gap and another ranking of the magnetic orders.", "The moments on protactinium are the spins alone, without the orbital moment, which opposes the spin and is usually as large or larger. The real moments on protactinium, and their order, may be quite different, or they may vanish.", "The fillings of the 5f orbitals in these states weren't compared, so some of the difference between them may not be a coupling of the spins.", "r²SCAN puts the filled 5f levels of protactinium too high and the empty ones too low, so the real gap may be much wider than r²SCAN's.", "With spin–orbit coupling a gap in r²SCAN+rVV10 is usually too narrow, so it needn't be nearer the real one than the gap without."], "caution": "Some of these results are doubtful; see the notes after them.", "values": {"magnetic_order": "antiferromagnetic", "kind_of_order_is_decided_in_this_method": true, "net_moment_μB_per_formula_unit": 0.0, "site_moments_μB": {"Pa": [0.95, -0.95]}, "with_spin_orbit": {"sizes_of_spin_moments_μB": {"Pa": 0.86}}, "without_it_on_the_same_k_points": {"sizes_of_spin_moments_μB": {"Pa": 0.95}}, "list_of_orders": [{"order": "the ground state's order (spins opposed in all of the Pa–Pa pairs at 4.07 Å, all at 5.28 Å and half at 7.90 Å)", "energy_meV_per_magnetic_atom": -120}, {"order": "spins opposed in all of the Pa–Pa pairs at 4.07 Å, half at 5.28 Å and half at 7.90 Å", "energy_meV_per_magnetic_atom": -119}, {"order": "spins opposed in all of the Pa–Pa pairs at 4.07 Å, none at 5.28 Å and half at 7.90 Å", "energy_meV_per_magnetic_atom": -118}, {"order": "spins opposed in none of the Pa–Pa pairs at 4.07 Å, none at 5.28 Å and all at 7.90 Å", "energy_meV_per_magnetic_atom": 0.0}, {"order": "parallel spins", "energy_meV_per_magnetic_atom": 0}]}, "structure": {"cell": {"a": 4.154, "b": 15.062, "c": 10.615}, "sites": [["Cs", "4c", 0, 0.2591, 0.25], ["Ag", "4c", 0, 0.5447, 0.25], ["Pa", "4a", 0, 0, 0], ["S", "4c", 0, 0.9451, 0.25], ["S", "8f", 0, 0.3814, 0.5398]], "relaxed_in": "r²SCAN+rVV10", "starting_structure": "a calculated one from the Open Quantum Materials Database"}, "ground_state": {"method": "r²SCAN+rVV10", "program": "dft", "energy_above_hull_meV_per_atom": 53}, "notes_on_the_results": {"notes": ["By their coarse meshes of k-points, the list's energies can be several meV off.", "Spins are opposed in all of the Pa–Pa pairs at 4.15 Å and in all at 5.31 Å. The spins form alternating (112) layers, 3.2 Å apart. The pairs that S bridges at over 140° are Pa–S–Pa at 5.31 Å (145°), all opposed.", "This is the lowest state found from ten collinear starts. The list's distances and energies, per Pa, are from rougher runs with fewer k-points, on the structure relaxed from parallel spins. With the two compared states relaxed and with the full k-points, this state lies 136 meV per Pa below parallel spins. The list leaves out further states, from +7.6 up. In the list, the states at 0.0 and 0 are metals."]}}